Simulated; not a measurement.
{"material": "amorphous Ta₄₀Ba₃₁Ti₁₇Ge₁₂ oxide", "nominal_atomic_percent": {"Ba": 10.73, "Ge": 4.15, "O": 65.4, "Ta": 13.84, "Ti": 5.88}, "how_its_cells_were_made": "The learned potential PET-MAD-S 1.6 cooled 6 melts of about 101 atoms (starting temperature 4200 to 4400 K) at 92 to 97 K/ps, with its pressure corrected to DFT's, to 45% of their starting temperature, and then to 300 K in a few ps. VASP, in r²SCAN+rVV10 without spin, then relaxed each glass's atoms and volume at 0 K. Springs kept the hot anions from pairing. So fast a quench leaves more disorder than a real glass has, and the composition may really crystallise or unmix.", "cell": "Number 1 of 6. One cell's values scatter about the glass's.", "atoms_in_the_cell": {"Ba": 11, "Ge": 4, "O": 66, "Ta": 14, "Ti": 6}, "structure": {"method": "A learned potential's quench, last relaxed in r²SCAN+rVV10 by our DFT code.", "cubic_cell_side_angstrom": 11.43, "positions_angstrom": {"Ba": [[0.98, 0.82, 6.16], [9.01, 9.62, 0.97], [2.23, 4.33, 7.83], [6.34, 4.05, 9.36], [4.07, 1.55, 11.33], [3.39, 9.02, 8.21], [0.46, 2.11, 1.32], [9.21, 4.22, 6.02], [10.88, 6.09, 2.28], [1.8, 7.88, 4.61], [5.35, 4.52, 2.47]], "Ge": [[4.63, 0.78, 7.57], [5.5, 3.4, 6.33], [7.64, 6.55, 3.85], [6.38, 7.39, 7.91]], "O": [[2.19, 2.95, 5.5], [5.98, 8.44, 1.35], [6.37, 9.2, 7.81], [8.04, 5.88, 2.22], [4.57, 4.87, 6.52], [10.85, 6.48, 9.55], [10.57, 11.14, 8.0], [3.7, 7.41, 6.18], [10.54, 1.52, 10.31], [7.04, 3.51, 7.02], [9.05, 4.55, 10.11], [0.79, 4.07, 2.99], [0.09, 10.83, 1.42], [3.69, 3.94, 10.04], [9.53, 9.18, 9.37], [3.12, 0.02, 7.45], [5.86, 0.56, 6.34], [1.68, 10.48, 4.04], [9.84, 1.51, 5.86], [2.72, 9.74, 1.53], [1.24, 6.31, 0.38], [5.42, 10.88, 2.72], [7.34, 8.46, 10.26], [4.5, 2.54, 7.59], [8.82, 2.74, 3.67], [7.8, 11.15, 8.02], [0.01, 8.77, 11.3], [11.26, 0.94, 3.67], [0.73, 3.88, 10.57], [9.57, 3.85, 1.23], [3.03, 3.92, 1.2], [5.15, 9.49, 10.43], [9.2, 6.86, 0.01], [10.99, 8.59, 3.19], [9.32, 6.82, 4.57], [0.93, 5.51, 5.42], [4.08, 6.44, 0.22], [6.15, 9.63, 5.05], [6.37, 1.9, 2.57], [2.89, 0.93, 2.06], [2.37, 8.77, 10.46], [5.73, 7.03, 3.71], [11.15, 3.51, 7.99], [5.38, 0.29, 9.13], [3.95, 8.95, 3.6], [9.59, 10.51, 3.72], [8.81, 2.28, 8.67], [8.0, 11.27, 10.49], [7.57, 0.34, 4.68], [7.67, 6.4, 8.61], [11.19, 9.17, 5.73], [7.03, 5.08, 4.57], [8.77, 9.54, 6.11], [5.15, 7.09, 9.12], [5.33, 2.77, 4.72], [1.92, 0.22, 10.79], [9.72, 7.48, 7.57], [6.65, 6.04, 11.25], [7.85, 8.41, 3.42], [8.95, 0.98, 1.63], [6.39, 6.97, 6.27], [3.47, 5.5, 4.07], [0.72, 8.59, 8.36], [7.1, 3.56, 0.58], [2.29, 6.26, 9.47], [4.0, 0.45, 4.55]], "Ta": [[10.57, 9.15, 7.55], [0.95, 7.37, 10.22], [10.56, 3.38, 9.7], [6.69, 10.23, 9.5], [5.83, 0.97, 4.14], [5.79, 8.95, 3.27], [9.11, 7.34, 9.5], [1.93, 4.38, 4.4], [5.54, 7.6, 11.11], [1.51, 10.06, 0.16], [8.31, 5.11, 0.46], [2.76, 5.07, 11.22], [9.25, 0.59, 9.09], [3.31, 10.89, 3.07]], "Ti": [[11.41, 10.58, 3.19], [9.42, 1.08, 4.26], [8.2, 2.48, 1.93], [9.62, 8.72, 4.52], [7.25, 10.51, 6.2], [4.82, 6.35, 5.4]]}}, "density": {"method": "The volume that VASP's r²SCAN+rVV10 gave after the learned potential's quench.", "known_error": "It was 4% from the measured density (root mean square) in 45 oxide glasses and dense films.", "g_per_cm3": 6.31}, "thermal_conductivity": {"method": "Calculated by the harmonic theory of Allen and Feldman, in r²SCAN+rVV10 without spin, by our plane-wave PAW DFT code. That relaxed the cell's atoms again at its volume, to 0.003 eV/Å, and found its force constants by perturbation theory, at 500 eV and Γ. They were interpolated to 4×4×4 wavevectors, with the long-ranged forces of the Born charges. A mode's diffusivity sums its couplings to the others by the heat flux, and we gave that sum's delta function a Gaussian's standard deviation of 1 meV, which is four spacings of the lower half of the modes. The modes have Bose–Einstein statistics, and the structure is frozen at every temperature. Anharmonicity, the long free paths of sound waves, any electrons' heat and a film's interfaces are left out.", "known_error": "It usually reads low, and it failed its check on films. For about 55 bulk oxide glasses at room temperature, it gave a median 0.8 of the measured value, and 0.65 to 1.1 for eight in ten. About a quarter of those were measured as diffusivities, which we multiplied by our own heat capacities. For 19 oxide and nitride films the median was 0.8 too, but that range was 0.5 to 1.6, and it predicted the changes between one laboratory's films no better than assuming none. In–Zn and In–Ga–Zn oxides read 0.45 to 0.75, and no oxide of Hf or Zr could be checked. Other temperatures are nearly unchecked, and the cold values can be much lower still, as Si₃N₄'s was at 100 K.", "at_300_k_w_per_m_k": 0.58, "along_x_y_and_z_at_300_k_w_per_m_k": [0.58, 0.572, 0.587], "by_temperature_w_per_m_k": {"100 K": 0.318, "150 K": 0.415, "200 K": 0.487, "250 K": 0.541, "300 K": 0.58, "400 K": 0.63, "500 K": 0.659, "600 K": 0.677}}, "dielectric_response": {"method": "Perturbation theory in r²SCAN+rVV10 by our DFT code, on a shifted 2×2×2 mesh, with the ions' part from the harmonic modes at Γ. One soft mode can dominate that part in a cell.", "known_error": "These weren't themselves checked against measurements. In 356 oxide cells both constants were a median 2% above those of a method in VASP, whose static constant erred by about 25% against measured oxides. That one was 1.6 to 1.8 times too high for five of nine films with much La or Zr, and only 0.4 to 0.6 of the four highest measured constants, those of Nb₂O₅, SrTa₂O₆, LaLuO₃ and a bismuth borate.", "electronic_dielectric_constant": 3.91, "static_dielectric_constant": 18.4, "mean_born_charges_e": {"Ba": 2.87, "Ge": 3.56, "O": -2.28, "Ta": 5.57, "Ti": 4.4}}, "run_times": ["r²SCAN+rVV10 relaxation, perturbation theory with a field and Allen–Feldman sums in our DFT code (101 atoms): 608 s on 16 vCPUs (AMD EPYC)."]}